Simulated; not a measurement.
{"formula": "K4Ce3HfS8", "space_group": "R-3m", "property": "plasma frequency and Fermi velocity", "method": {"name": "r²SCAN+rVV10", "program": "The DFT code and BoltzTraP2 26.3.1", "known_error": "In our tests on 28 metals, its plasma frequencies missed the measured ones by 13% in the median and were mostly too high, most of all in the magnets Fe and FeSn, at 1.7 and 2.6 times the measured."}, "notes": ["BoltzTraP2 interpolated the bands from 150 irreducible k-points. The sums over the Fermi surface are at 300 K, without spin–orbit coupling. The plasma frequency is Drude's, unscreened. All electrons are taken to have one mean free path λ, which isn't calculated. Correlations that make electrons heavier are left out.", "These are the figures of the magnetic order that is given, and can change much with that order.", "Where Ce's 4f states lie at the Fermi level, their correlation can make the real velocity and plasma frequency far lower.", "The remaining notes are on the crystal's structure and ground state.", "r²SCAN leaves the 4f electron of trivalent Ce at the Fermi level, which can make an insulator a metal. A partly filled 4f shell has several states in r²SCAN, and a calculation can end in one that is up to 0.1 eV per atom above the lowest.", "r²SCAN+rVV10 can give a metal moments that are too large, or that the real one lacks, and can choose the wrong order."], "caution": "The crystal's structure or ground state is in some doubt; see the notes after the results.", "structure": {"cell": {"a": 8.164, "c": 21.871}, "sites": [["K", "3a", 0, 0, 0], ["K", "9e", 0.5, 0, 0], ["Ce", "9d", 0.5, 0, 0.5], ["Hf", "3b", 0, 0, 0.5], ["S", "6c", 0, 0, 0.2396], ["S", "18h", 0.1528, 0.8472, 0.5678]], "relaxed_in": "r²SCAN+rVV10", "starting_structure": "a calculated one from the Alexandria database"}, "values": {"plasma_frequency_eV": 1.43, "rms_fermi_velocity_1e5_m_per_s": 2.24, "resistivity_times_mean_free_path_1e-16_ohm_m2": 55.4, "lowest_plasma_frequency_eV": 1.17, "highest_plasma_frequency_eV": 1.55, "resistivity_times_mean_free_path_along_best_axis_1e-16_ohm_m2": 47.7, "resistivity_times_mean_free_path_along_worst_axis_1e-16_ohm_m2": 82.3, "spin_polarisation_of_current_percent": 11}, "ground_state": {"method": "r²SCAN+rVV10", "program": "dft", "energy_above_hull_meV_per_atom": 43, "magnetic_order": "ferrimagnetic", "kind_of_order_is_decided_in_this_method": false}, "notes_on_the_results": {"notes": ["The plasma frequency is 1.55 eV in the ab plane and 1.17 along c, with a root mean square of 1.43.", "The resistivity times λ is 47.7 × 10⁻¹⁶ Ω m² in the ab plane and 82.3 along c, with a harmonic mean of 55.4.", "The mean plasma frequency is 1.07 eV for the majority spin and 0.96 eV for the minority spin, which add in squares. In these sums the two spins have 0.24 and 0.17 states per eV and atom, with root-mean-square velocities of 2.17 and 2.34 × 10⁵ m/s. With one relaxation time, the current's spin polarisation is 11%, in favour of the majority spin.", "The remaining notes are on the crystal's structure and ground state.", "The magnetic order is undecided, since the states that were compared may fill their orbitals differently.", "A further run with spin–orbit coupling ended with markedly other moments than the ground state's, which may or may not be the coupling's doing."]}, "run_times": {"this_property": ["r²SCAN+rVV10 single point with band energies, 5 runs (16 atoms, 8×8×8 k-mesh, spin-polarised): from 11 min (bands at 150 k-points) to 20 min (bands at 68 k-points) on 32 vCPUs (Intel Xeon), summing to 80 min.", "BoltzTraP2, band interpolation and Boltzmann transport, 2 runs (16 atoms, 13 bands): 4 s (68 irreducible k-points) and 4 s (150 irreducible k-points) on 4 vCPUs (Intel Xeon).", "Together these used 43 vCPU-hours."]}}